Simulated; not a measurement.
{"formula": "C17H10F6N2NiOS2", "space_group": "P-1", "property": "Bader charges", "method": {"name": "r²SCAN+rVV10, with Bader's analysis of the density", "program": "our DFT code", "known_error": "In our tests on over 100 crystals, our DFT code's and VASP's mean charges of an element differed by 0.01 e in the median, and by about 0.3 e at most, in perchlorates, where our DFT code's match a calculation with all the electrons."}, "notes": ["Sites are numbered by element in the order of the structure's list, and are given only where an element's atoms differ by 0.05 e or more.", "A Bader charge is not an oxidation state: in a salt it's usually smaller, and in an alloy it also counts how the atoms share the space.", "Our own script averages the atoms' charges, and gives any maximum of the density on a bond between two like atoms of a non-metal or metalloid to those atoms."], "caution": "The crystal's structure or ground state is in some doubt; see the notes after the results.", "structure": {"cell": {"a": 7.791, "b": 9.162, "c": 12.97, "alpha": 78.25, "beta": 78.52, "gamma": 72.73}, "sites": [["N", "2i", 0.0344, 0.2086, 0.4555], ["N", "2i", 0.155, 0.3422, 0.5602], ["H", "2i", -0.0064, 0.0498, 0.8739], ["H", "2i", -0.0215, 0.1534, 0.4159], ["H", "2i", 0.0727, 0.503, 0.8441], ["H", "2i", 0.1741, 0.3694, 0.0243], ["H", "2i", 0.2132, 0.0954, 0.0093], ["H", "2i", 0.1976, 0.3979, 0.6069], ["H", "2i", 0.2374, 0.9235, 0.7433], ["H", "2i", 0.2247, 0.1623, 0.2541], ["H", "2i", 0.4752, 0.4154, 0.4759], ["H", "2i", 0.4944, 0.7582, 0.8134], ["Ni", "2i", 0.0455, 0.7323, 0.4104], ["C", "2i", 0.0111, 0.9297, 0.8684], ["C", "2i", 0.0827, 0.306, 0.0744], ["C", "2i", 0.0552, 0.622, 0.8522], ["C", "2i", 0.1047, 0.1521, 0.066], ["C", "2i", 0.15, 0.8579, 0.7952], ["C", "2i", 0.1741, 0.7028, 0.7871], ["C", "2i", 0.186, 0.243, 0.4053], ["C", "2i", 0.2571, 0.3197, 0.4675], ["C", "2i", 0.2795, 0.2155, 0.3026], ["C", "2i", 0.2996, 0.713, 0.2025], ["C", "2i", 0.3172, 0.6223, 0.7083], ["C", "2i", 0.3743, 0.7866, 0.2566], ["C", "2i", 0.3753, 0.6722, 0.0928], ["C", "2i", 0.4205, 0.362, 0.4277], ["C", "2i", 0.4366, 0.2591, 0.2661], ["C", "2i", 0.4598, 0.1562, 0.7878], ["C", "2i", 0.489, 0.6695, 0.671], ["O", "2i", 0.294, 0.5169, 0.6718], ["S", "2i", 0.107, 0.6583, 0.2625], ["S", "2i", 0.27, 0.8226, 0.3821], ["F", "2i", 0.252, 0.637, 0.0502], ["F", "2i", 0.3281, 0.2569, 0.8417], ["F", "2i", 0.3869, 0.1289, 0.7105], ["F", "2i", 0.4274, 0.7885, 0.0243], ["F", "2i", 0.4781, 0.4517, 0.9062], ["F", "2i", 0.4975, 0.0218, 0.8563]], "relaxed_in": "r²SCAN+rVV10", "starting_structure": "a measured one from the Crystallography Open Database"}, "values": {"mean_charges_e": {"N": -1.2, "H": 0.16, "Ni": 0.81, "C": 0.31, "O": -1.2, "S": -0.01, "F": -0.68}, "charges_of_unlike_sites_e": {"H1": 0.06, "H2": 0.41, "H3": 0.09, "H4": 0.07, "H5": 0.08, "H6": 0.49, "H7": 0.07, "H8": 0.09, "H9": 0.1, "H10": 0.09, "C1": -0.03, "C2": -0.02, "C3": -0.03, "C4": -0.04, "C5": -0.06, "C6": -0.05, "C7": 0.59, "C8": 0.6, "C9": 0.0, "C10": -0.18, "C11": 0.99, "C12": -0.16, "C13": 1.87, "C14": -0.01, "C15": -0.03, "C16": 1.87, "C17": -0.03, "S1": 0.02, "S2": -0.03}, "mean_basin_volumes_Å3": {"N": 14.6, "H": 5.7, "Ni": 14.0, "C": 9.4, "O": 16.9, "S": 26.4, "F": 14.6}}, "ground_state": {"method": "r²SCAN+rVV10", "program": "our DFT code", "energy_above_hull_meV_per_atom": 311, "magnetic_order": "none"}, "notes_on_the_results": {"notes": ["The basins leave out 2% of the cell, where the density is under 0.001 electrons per bohr³.", "The remaining notes are on the crystal's structure and ground state.", "Its volume ends 7% smaller than in the measured structure from which it began. The calculation leaves out thermal and zero-point expansion.", "In our tests on crystals of molecules, so narrow a gap in r²SCAN+rVV10 was typically 40 to 50% narrower than HSE06's."]}, "run_times": {"this_property": ["Our DFT code, r²SCAN+rVV10 single point with Bader charges (78 atoms, 60 k-points): 49 s on 16 vCPUs (AMD EPYC)."]}}